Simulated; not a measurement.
{"material": "amorphous Sn₇₄In₂₆ oxide", "family": "amorphous oxide semiconductors", "design": {"base": "Sn", "second": "In", "second_percent": 26, "third": null, "third_percent": 0, "fourth": null, "fourth_percent": 0}, "nominal_atomic_percent": {"In": 9.06, "O": 65.16, "Sn": 25.78}, "method": "One cell of this glass, which learned potentials quenched from the melt and DFT then relaxed. One cell's values scatter about the glass's. Springs kept the hot anions from pairing. So fast a quench leaves more disorder than a real glass has, and the composition may really crystallise or unmix. VASP then calculated the cells in r²SCAN+rVV10 at one k-point, without spin. A cell counts as relaxed if no force is over 0.15 eV/Å. A learned potential proposes how the ions follow a strain or a field, and directions in which it slides are pinned. That can leave one cell's modulus a fifth too high. The moduli are Voigt's averages, an upper bound. Neighbours are counted within 1.32 times the cation's usual distance to its three nearest anions, and their means are over the cations. The mean bond length averages each kind of bond's median. The formation energy is from the elements' crystals and molecules, whose runs had their own cutoff and k-meshes, with no correction. The electrons' responses are plain r²SCAN's. ε∞ is from our DFT code, by perturbation theory on a 3×3×3 mesh, with the cells as VASP had relaxed them. The ions' part of κ is VASP's, with Born charges from a finite field at one k-point. The spectrum is VASP's, of independent electrons on a 3×3×3 mesh, with the empty bands raised by HSE06's shift. Tauc's line is fitted where α is 30,000 to 200,000 per cm, and no gap is given where it ends well below the cells' lowest transitions. The index is at 633 nm, from our DFT code's ε∞, with that spectrum's dispersion.", "check_against_measurements": {"summary": "Against measurements on dense films and bulk glasses of oxides and oxynitrides, this method's mean error, and its root-mean-square error in a change, were: density 1% low and 5% (45 cases); Young's modulus 18% low and 21% (29 cases); index 1% high and 3% (34 cases); dielectric constant κ 3% low and 37% (76 cases); Tauc gap 13% low and 23% (31 cases, and 1 with no value). Over amorphous materials of all sorts, they were 1% high and 2% for 50 bond lengths, and 1% high and 13% for 53 coordination numbers. No formation energy or thermal conductivity was compared. Those cases had ε∞ from VASP's finite field at one k-point, so the index and κ with our DFT code's ε∞ haven't been compared with measurements.", "properties": {"density": {"bar": "met", "least_change_taken_as_resolved": "12%"}, "Young's modulus": {"bar": "missed, with an error in a change of 21% (23% among films), against a bar of 11% and 64% for predicting no change", "least_change_taken_as_resolved": "26%"}, "refractive index": {"bar": "missed, with an error in a change of 4.1% among films, against a bar of 3.5% and 19% for predicting no change", "least_change_taken_as_resolved": "7%"}, "dielectric constant κ": {"bar": "missed, with an error in a change of 37% (45% among films), against a bar of 15% and 90% for predicting no change", "least_change_taken_as_resolved": "57%"}, "mean bond length": {"bar": "missed, with an error in a change of 2.7% among films, against a bar of 2% and 22% for predicting no change", "least_change_taken_as_resolved": "4%"}, "mean coordination number": {"bar": "missed, with an error in a change of 13% (15% among films), against a bar of 10% and 69% for predicting no change", "least_change_taken_as_resolved": "17%"}}}, "atoms_in_the_cell": {"In": 10, "O": 67, "Sn": 26}, "density_g_per_cm3": 6.727, "youngs_modulus_gpa": 117.364, "mean_coordination": 5.889, "mean_bond_length_angstrom": 2.102, "formation_energy_ev_per_atom": -1.748, "static_dielectric_constant": 16.695, "refractive_index": 2.179, "tauc_gap_ev": 2.072, "bulk_modulus_gpa": 113.065, "shear_modulus_gpa": 44.222, "electronic_dielectric_constant": 4.469, "hse06_gap_between_levels_at_gamma_ev": 1.882, "failures": [], "structure_from_the_learned_potential": {"cubic_cell_side_angstrom": 10.962, "positions_angstrom": {"In": [[5.152, 4.328, 3.769], [2.848, 9.641, 6.0], [5.179, 8.473, 3.312], [0.887, 1.398, 8.065], [7.41, 0.48, 0.414], [2.592, 7.233, 8.396], [9.763, 5.772, 7.812], [2.972, 1.745, 5.348], [0.897, 4.325, 2.88], [1.584, 9.95, 2.866]], "O": [[8.492, 10.053, 9.846], [1.509, 8.059, 1.939], [3.476, 10.392, 1.227], [4.105, 2.199, 9.59], [8.767, 6.838, 1.078], [5.394, 9.097, 5.567], [1.891, 9.101, 7.775], [10.67, 6.032, 3.05], [5.445, 2.594, 7.44], [8.374, 10.077, 4.917], [0.65, 9.079, 5.095], [3.355, 10.683, 9.505], [5.251, 5.738, 7.937], [0.692, 10.859, 9.563], [3.088, 8.536, 4.08], [9.136, 1.928, 0.428], [1.284, 0.505, 6.23], [7.258, 7.8, 3.533], [3.007, 0.182, 3.911], [10.839, 4.104, 6.899], [4.203, 0.303, 6.618], [6.844, 1.749, 5.146], [7.208, 7.129, 6.564], [3.051, 4.682, 0.092], [7.771, 4.489, 10.817], [5.812, 1.72, 1.27], [5.042, 6.494, 4.011], [4.73, 8.339, 8.735], [0.326, 7.116, 8.306], [1.226, 3.267, 4.757], [2.74, 7.796, 10.394], [4.328, 2.434, 3.853], [8.323, 6.898, 8.974], [5.392, 4.269, 9.873], [10.361, 4.457, 9.595], [1.525, 2.351, 9.795], [9.991, 3.06, 3.253], [1.291, 6.257, 5.392], [5.846, 10.522, 3.368], [3.49, 4.732, 5.48], [0.599, 3.143, 1.257], [7.358, 1.643, 9.417], [8.621, 0.323, 2.238], [0.043, 0.372, 3.68], [7.423, 5.034, 3.22], [6.759, 10.865, 7.446], [7.958, 4.212, 8.143], [9.516, 1.406, 6.074], [0.92, 5.906, 0.576], [9.91, 10.0, 7.429], [6.478, 6.884, 10.829], [7.33, 9.287, 1.147], [9.431, 6.618, 5.699], [2.605, 2.761, 7.188], [2.459, 5.096, 8.3], [6.138, 4.746, 5.543], [5.797, 10.509, 10.181], [3.171, 2.038, 1.26], [10.053, 8.583, 2.951], [4.477, 7.853, 1.366], [3.512, 7.433, 6.471], [0.825, 0.259, 1.29], [9.835, 1.816, 8.555], [8.562, 4.178, 5.537], [2.689, 5.535, 2.847], [10.296, 8.398, 10.647], [5.34, 4.626, 1.676]], "Sn": [[6.794, 5.569, 9.263], [2.207, 0.719, 10.873], [6.419, 10.82, 5.427], [4.313, 9.164, 10.619], [4.607, 3.211, 0.412], [8.18, 8.2, 10.584], [8.237, 9.476, 2.96], [3.153, 6.561, 4.621], [5.43, 7.644, 7.031], [5.051, 0.666, 8.57], [8.849, 3.093, 9.809], [1.125, 4.143, 10.561], [1.753, 4.486, 6.413], [10.785, 7.362, 4.535], [10.308, 1.478, 2.012], [10.686, 7.311, 1.377], [8.536, 0.309, 8.308], [7.039, 3.241, 6.431], [4.162, 3.892, 8.297], [4.406, 0.865, 2.513], [7.152, 5.629, 1.388], [10.381, 10.673, 5.468], [0.178, 9.073, 8.853], [10.13, 3.05, 5.215], [2.847, 6.608, 1.091], [7.566, 6.148, 4.882]]}}, "structure_relaxed_by_dft": {"cubic_cell_side_angstrom": 10.942, "positions_angstrom": {"In": [[5.152, 4.301, 3.771], [2.838, 9.621, 5.976], [5.168, 8.454, 3.304], [0.875, 1.411, 8.047], [7.396, 0.486, 0.416], [2.566, 7.211, 8.374], [9.73, 5.766, 7.795], [2.967, 1.74, 5.34], [0.901, 4.301, 2.871], [1.585, 9.927, 2.855]], "O": [[8.474, 10.046, 9.822], [1.513, 8.04, 1.927], [3.479, 10.356, 1.238], [4.095, 2.181, 9.583], [8.751, 6.831, 1.074], [5.382, 9.069, 5.55], [1.893, 9.094, 7.76], [10.667, 6.019, 3.036], [5.426, 2.589, 7.427], [8.351, 10.055, 4.916], [0.655, 9.059, 5.085], [3.351, 10.654, 9.493], [5.215, 5.732, 7.931], [0.686, 10.847, 9.544], [3.081, 8.506, 4.064], [9.117, 1.924, 0.418], [1.27, 0.511, 6.214], [7.25, 7.774, 3.521], [3.009, 0.162, 3.916], [10.81, 4.094, 6.883], [4.208, 0.299, 6.597], [6.823, 1.752, 5.134], [7.202, 7.113, 6.558], [3.055, 4.668, 0.097], [7.756, 4.499, 10.813], [5.808, 1.721, 1.275], [5.043, 6.471, 4.009], [4.776, 8.368, 8.716], [0.319, 7.104, 8.288], [1.228, 3.248, 4.752], [2.756, 7.774, 10.363], [4.31, 2.422, 3.844], [8.299, 6.902, 8.956], [5.395, 4.242, 9.856], [10.332, 4.461, 9.571], [1.532, 2.354, 9.771], [9.967, 3.057, 3.241], [1.285, 6.237, 5.385], [5.849, 10.504, 3.357], [3.487, 4.71, 5.486], [0.599, 3.134, 1.238], [7.336, 1.658, 9.385], [8.604, 0.33, 2.241], [0.045, 0.383, 3.674], [7.439, 5.012, 3.211], [6.749, 10.838, 7.433], [7.934, 4.22, 8.13], [9.473, 1.397, 6.07], [0.921, 5.905, 0.551], [9.888, 9.98, 7.411], [6.449, 6.891, 10.81], [7.313, 9.268, 1.142], [9.417, 6.607, 5.686], [2.595, 2.75, 7.182], [2.424, 5.07, 8.314], [6.127, 4.735, 5.545], [5.792, 10.51, 10.175], [3.164, 2.025, 1.266], [10.034, 8.572, 2.94], [4.482, 7.826, 1.365], [3.502, 7.407, 6.464], [0.825, 0.252, 1.284], [9.817, 1.828, 8.54], [8.553, 4.17, 5.527], [2.68, 5.522, 2.844], [10.283, 8.397, 10.629], [5.326, 4.624, 1.683]], "Sn": [[6.767, 5.572, 9.251], [2.204, 0.72, 10.847], [6.397, 10.802, 5.419], [4.325, 9.144, 10.603], [4.602, 3.203, 0.422], [8.169, 8.193, 10.559], [8.215, 9.463, 2.956], [3.149, 6.538, 4.614], [5.42, 7.627, 7.017], [5.042, 0.662, 8.553], [8.821, 3.102, 9.795], [1.123, 4.148, 10.517], [1.742, 4.473, 6.408], [10.769, 7.347, 4.519], [10.288, 1.476, 2.0], [10.669, 7.298, 1.364], [8.52, 0.322, 8.283], [7.034, 3.232, 6.434], [4.144, 3.878, 8.293], [4.399, 0.851, 2.508], [7.126, 5.642, 1.397], [10.36, 10.65, 5.454], [0.175, 9.064, 8.831], [10.109, 3.032, 5.203], [2.851, 6.588, 1.083], [7.553, 6.13, 4.872]]}}, "run_times": ["r²SCAN response to a field in our DFT code, 4 runs (98 to 103 atoms): 26 to 31 s each on one H100."]}